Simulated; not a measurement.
{"formula": "Ca2Cu2Zn", "space_group": "C2/c", "property": "plasma frequency and Fermi velocity", "method": {"name": "r²SCAN", "program": "The DFT code and BoltzTraP2 26.3.1", "known_error": "In our tests on 28 metals, its plasma frequencies missed the measured ones by 13% in the median and were mostly too high, most of all in the magnets Fe and FeSn, at 1.7 and 2.6 times the measured."}, "notes": ["BoltzTraP2 interpolated the bands from 2076 irreducible k-points. The sums over the Fermi surface are at 300 K, without spin–orbit coupling. The plasma frequency is Drude's, unscreened. All electrons are taken to have one mean free path λ, which isn't calculated. Correlations that make electrons heavier are left out."], "structure": {"cell": {"a": 9.694, "b": 5.662, "c": 7.704, "beta": 102.84}, "sites": [["Ca", "8f", 0.1496, 0.1346, 0.1488], ["Cu", "8f", 0.1337, 0.3639, 0.502], ["Zn", "4e", 0, 0.6275, 0.25]], "relaxed_in": "r²SCAN", "starting_structure": "a calculated one from the Alexandria database"}, "values": {"plasma_frequency_eV": 3.92, "rms_fermi_velocity_1e5_m_per_s": 5.14, "resistivity_times_mean_free_path_1e-16_ohm_m2": 18.4, "lowest_plasma_frequency_eV": 3.53, "highest_plasma_frequency_eV": 4.56, "resistivity_times_mean_free_path_along_best_axis_1e-16_ohm_m2": 14.1, "resistivity_times_mean_free_path_along_worst_axis_1e-16_ohm_m2": 22.0}, "ground_state": {"method": "r²SCAN", "program": "dft", "energy_above_hull_meV_per_atom": 8, "magnetic_order": "none"}, "notes_on_the_results": {"notes": ["The plasma frequency is 4.56 eV at 21° from c, 3.58 along b and 3.53 at 9° from [101], with a root mean square of 3.92. On their own k-mesh, these sums have 0.46 states per eV and atom at the Fermi level.", "The resistivity times λ is 14.1 × 10⁻¹⁶ Ω m² at 21° from [10−1], 21.3 along b and 22.0 at 8° from [101], with a harmonic mean of 18.4."]}, "run_times": {"this_property": ["r²SCAN single point with band energies, 8 runs (10 atoms, 240 k-points): from 14 s (bands at 113 k-points) to 33 s (bands at 1,038 k-points) on 16 vCPUs (AMD EPYC), summing to 3.1 min.", "BoltzTraP2, band interpolation and Boltzmann transport, 4 runs (10 atoms): from 4 s (6 bands, 113 irreducible k-points) to 28 s (7 bands, 2,076 irreducible k-points) on 4 vCPUs (AMD EPYC), summing to 43 s.", "Together these used 53 vCPU-minutes."]}}